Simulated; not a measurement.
{"what": "Decomposition of MeCpH in the gas", "formula": "C6H8", "abbreviations": {"MeCpH": "1-methylcyclopentadiene, C6H8", "MeCp": "methylcyclopentadienyl, C6H7"}, "about": "The first step by which one uncharged molecule falls into two, in the gas, which competes with atomic layer deposition. Routes of several steps, chains of radicals, reactions between molecules and those on surfaces weren't searched, and any of them can be far faster. The molecule is a precursor, a co-reactant or a possible by-product of a cycle that deposits a conductor, and may never have been made. Formulas show which atoms are joined, and no multiple bonds.", "method": {"program": "The DFT code, in Gaussian basis sets, with all electrons and scalar relativity (X2C), but for the values that are marked as in plane waves.", "search": "The learned potential OrbMol-v2 searched each species' shapes, conformers and spins. It also ranked the breaking of every bond outside a ring, and the usual eliminations, in which an atom or group moves through a ring of up to six to another that then leaves. It sought the saddles of up to six with low products. DFT followed the loss of each ligand from a metal, and what the potential found likeliest of the rest. Retro-ene steps, those that break two bonds of a ring, and most within one alkyl group weren't searched.", "structures": "The lowest few forms of each low spin, and the saddles, were relaxed in PBE0-D3(BJ), which also gave the harmonic vibrations. That used x2c-TZVPPall on C and H, and the energies' basis on other atoms.", "energies": "Single points on those structures, each with a search for lower electronic states, in x2c-TZVPPall (quadruple zeta from K on) with added diffuse functions, and with no counterpoise correction. Open shells are unrestricted, and so is a singlet where that lowers it. Each species has the spin that is lowest in ωB97M-V, which is the main method, and a saddle has the molecule's. ωB97M(2) is a double hybrid, which can fail badly for a partly filled d shell.", "CCSD(T)": "On restricted Hartree–Fock orbitals, in x2c-TZVPPall, plus MP2's change on going to x2c-QZVPPall with added diffuse functions. Hf to Hg instead have cc-pwCVTZ-PP and cc-pwCVQZ-PP, with core potentials. The valence is correlated, with any shells just under it. It isn't extrapolated to a complete basis.", "plane_waves": "Four functionals that are used on metals' surfaces are shown for comparison, and enter no rate. They are PAW single points on the same structures and spins, with 10 Å or more between periodic images, and cutoffs centred on 510 or 570 eV. RPBE has no dispersion, and optB88-vdW is close kin to rev-vdW-DF2, so their agreement shows little.", "thermal_terms": "An ideal gas of rigid rotors with unscaled harmonic vibrations, in one conformer. The entropy of modes under about 100 cm⁻¹ is damped by Grimme's formula. All the methods share these terms, and the spin–orbit shift.", "charges_and_bond_orders": "Intrinsic charges come from the DFT code's own form of intrinsic atomic orbitals, and bond orders are Wiberg–Mayer indices in similar orbitals.", "rates": "A channel with a saddle has transition-state theory's rate, with no tunnelling. One without is a rough ceiling, as no path was calculated: the equilibrium constant, times the rate at which its products would rejoin at every collision of hard spheres 5 Å across. That ceiling and kT/h cap every channel. A barrier to rejoining, a change of spin or the need to line up can make the real rate lower by powers of ten. Each is then slowed to 100 Pa of N2 by Lindemann and Hinshelwood's formula, with strong collisions and harmonic states. They're forward rates alone, and an error of 10 kJ/mol changes one 8-fold at 300 °C. The shared entropies' error can be tenfold too, and isn't in the spread."}, "check_against_measurements": "On 36 measured main-group bond enthalpies (nearly all to H, halogens or alkyls, and none of them to Ga or In), ωB97M-V is off by a mean of 10 kJ/mol (3.1%), and passes the marks that were set beforehand. Against 5 measured rates of silanes' and aluminium alkyls' eliminations at high pressure, the rates were off by a mean factor of 18.1 in ωB97M-V, 19.8 in PBE0-D3(BJ) and 86.0 in r²SCAN-D4. As free-energy barriers, in ωB97M-V, 8 differences between them of over 0.2 eV (0.68 on average) were 29% off, and 100% had the right sign. So ωB97M-V missed our pass mark (tenfold, with differences under 50% off and 85% right in sign). No transition metal's rate was checked, nor the slowing at low pressure.", "searched": {"starts_of_the_molecule": 16, "channels_ranked_by_the_learned_potential": 12, "saddles_sought": 1, "saddles_that_it_found": 1}, "doubts": ["A molecule with a ring or a multiple bond often falls apart fastest by a shift of hydrogen, a retro-ene step or its ring's opening, which the total lacks.", "Some of these results are doubtful; see the notes after them."], "channels": [{"reaction": "MeCpH → MeCp + H", "how": "a covalent bond breaks", "products_less_the_molecule": {"enthalpy_at_298_K_kJ_per_mol": {"ωB97M-V": 334.4, "PBE0-D3(BJ)": 322.9, "r²SCAN-D4": 316.8, "ωB97M(2)": 338.8, "CCSD(T)": 340.1}, "agreement": "They agree on its sign, and span 23 kJ/mol, or 7% of ωB97M-V's.", "the_same_in_plane_waves": {"rev-vdW-DF2": 332.2, "r²SCAN+rVV10": 317.0, "optB88-vdW": 328.5, "RPBE": 310.5}, "PBE0-D3(BJ)_entropy_at_298_K_and_1_bar_J_per_mol_K": 123}, "ceiling_on_the_forward_rate_at_300_°C": {"log10_per_s_in_100_Pa_of_N2": {"ωB97M-V": -13.4, "PBE0-D3(BJ)": -12.4, "r²SCAN-D4": -11.8, "ωB97M(2)": -13.8, "CCSD(T)": -14.0}, "in_ωB97M-V": {"at_high_pressure": {"log10_per_s": -13.4, "Arrhenius_energy_kJ_per_mol": 336, "log10_of_the_prefactor_per_s": 17.2}, "log10_of_the_share_of_10_Pa_of_this_reactant_that_this_step_alone_would_split_at_equilibrium": -10.0}}}, {"reaction": "MeCpH → cyclo[C(CH2)CH2CHCHCH] + H", "how": "a covalent bond breaks", "products_less_the_molecule": {"enthalpy_at_298_K_kJ_per_mol": {"ωB97M-V": 342.2, "PBE0-D3(BJ)": 323.9, "r²SCAN-D4": 313.7, "ωB97M(2)": 346.3, "CCSD(T)": 343.8}, "agreement": "They agree on its sign, and span 33 kJ/mol, or 10% of ωB97M-V's.", "the_same_in_plane_waves": {"rev-vdW-DF2": 330.6, "r²SCAN+rVV10": 313.9, "optB88-vdW": 326.2, "RPBE": 310.3}, "PBE0-D3(BJ)_entropy_at_298_K_and_1_bar_J_per_mol_K": 112}, "ceiling_on_the_forward_rate_at_300_°C": {"log10_per_s_in_100_Pa_of_N2": {"ωB97M-V": -14.6, "PBE0-D3(BJ)": -13.0, "r²SCAN-D4": -12.0, "ωB97M(2)": -15.0, "CCSD(T)": -14.8}, "in_ωB97M-V": {"at_high_pressure": {"log10_per_s": -14.6, "Arrhenius_energy_kJ_per_mol": 345, "log10_of_the_prefactor_per_s": 16.8}, "log10_of_the_share_of_10_Pa_of_this_reactant_that_this_step_alone_would_split_at_equilibrium": -10.6}}}, {"reaction": "MeCpH → cyclo[C(CH2)CHCHCHCH] + H2", "how": "an elimination", "products_less_the_molecule": {"enthalpy_at_298_K_kJ_per_mol": {"ωB97M-V": 127.3, "PBE0-D3(BJ)": 135.0, "r²SCAN-D4": 120.7, "ωB97M(2)": 124.5, "CCSD(T)": 117.0}, "agreement": "They agree on its sign, and span 18 kJ/mol, or 14% of ωB97M-V's.", "the_same_in_plane_waves": {"rev-vdW-DF2": 106.5, "r²SCAN+rVV10": 121.7, "optB88-vdW": 101.8, "RPBE": 100.4}, "PBE0-D3(BJ)_entropy_at_298_K_and_1_bar_J_per_mol_K": 110}, "saddle": "The learned potential found a saddle, but neither PBE0-D3(BJ) nor ωB97M-V gave one from it that joins these. It has no rate."}], "these_channels_together": {"conditions": "10 Pa of the vapour in 100 Pa of N2. In ωB97M-V at 300 °C the fastest is MeCpH → MeCp + H, which has only a ceiling. It's for single molecules, with no oligomer counted.", "fastest_of_them_at_300_°C": "the same in every method", "log10_of_the_ceiling_on_the_forward_rate_per_s": {"100 °C": {"ωB97M-V": -29.8, "PBE0-D3(BJ)": -28.1, "r²SCAN-D4": -27.1, "ωB97M(2)": -30.4, "CCSD(T)": -30.5}, "200 °C": {"ωB97M-V": -19.9, "PBE0-D3(BJ)": -18.5, "r²SCAN-D4": -17.7, "ωB97M(2)": -20.4, "CCSD(T)": -20.5}, "300 °C": {"ωB97M-V": -13.4, "PBE0-D3(BJ)": -12.3, "r²SCAN-D4": -11.6, "ωB97M(2)": -13.8, "CCSD(T)": -13.9}, "400 °C": {"ωB97M-V": -8.8, "PBE0-D3(BJ)": -7.9, "r²SCAN-D4": -7.3, "ωB97M(2)": -9.2, "CCSD(T)": -9.3}}, "spread_across_methods_in_powers_of_ten": {"100 °C": 3.5, "200 °C": 2.7, "300 °C": 2.3, "400 °C": 1.9}, "°C_at_which_the_ceiling_on_the_forward_rate_reaches_0.01_per_s": {"ωB97M-V": 640, "PBE0-D3(BJ)": 605, "r²SCAN-D4": 585, "ωB97M(2)": 650, "CCSD(T)": 650}, "°C_at_which_MeCpH → MeCp + H_alone_would_split_1%_of_10_Pa_of_its_reactant_at_equilibrium": {"ωB97M-V": "over 800", "PBE0-D3(BJ)": "over 800", "r²SCAN-D4": "over 800", "ωB97M(2)": "over 800", "CCSD(T)": "over 800"}}, "species": [{"species": "MeCpH", "spin_in_ωB97M-V": "singlet", "in_PBE0-D3(BJ)": {"bond_lengths_Å": {"C–H": [1.08, 1.09, 1.1], "C–C": [1.34, 1.46, 1.49, 1.5]}, "dipole_moment_D": 0.77, "highest_filled_level_eV": -6.04, "orbital_gap_eV": 5.59, "zero_point_energy_kJ_per_mol": 316.7, "entropy_at_298_K_J_per_mol_K": 313, "atoms_Å": "C 0.000 0.000 0.000; H 0.407 -0.996 0.198; H -0.278 0.047 -1.053; H -0.915 0.088 0.594; C 0.977 1.064 0.345; C 1.505 2.003 -0.460; H 1.287 2.122 -1.514; C 2.424 2.844 0.300; H 2.981 3.674 -0.113; C 2.461 2.423 1.573; H 3.047 2.842 2.378; C 1.544 1.253 1.719; H 0.756 1.437 2.459; H 2.074 0.356 2.063"}}, {"species": "MeCp", "spin_in_ωB97M-V": "doublet", "in_PBE0-D3(BJ)": {"bond_lengths_Å": {"C–H": [1.08, 1.09], "C–C": [1.35, 1.38, 1.41, 1.45, 1.46, 1.48]}, "atoms_Å": "C 0.000 0.000 0.000; H 0.446 0.921 -0.373; H -1.075 0.029 -0.204; H 0.399 -0.838 -0.580; C 0.255 -0.192 1.443; C 0.974 0.672 2.300; H 1.438 1.600 2.006; C 0.967 0.113 3.557; H 1.430 0.522 4.445; C 0.223 -1.146 3.503; H 0.053 -1.803 4.343; C -0.203 -1.323 2.229; H -0.781 -2.150 1.843"}}, {"species": "H", "spin_in_ωB97M-V": "doublet"}, {"species": "cyclo[C(CH2)CH2CHCHCH]", "spin_in_ωB97M-V": "doublet", "in_PBE0-D3(BJ)": {"bond_lengths_Å": {"C–H": [1.08, 1.09], "C–C": [1.36, 1.41, 1.42, 1.49, 1.51]}, "atoms_Å": "C 0.000 0.000 0.000; H -0.232 -0.864 -0.609; H 1.005 0.077 0.396; C -0.937 0.946 0.254; C -2.280 0.971 -0.197; H -2.733 0.211 -0.819; C -2.925 2.130 0.288; H -3.956 2.388 0.088; C -2.061 2.871 1.042; H -2.284 3.806 1.536; C -0.732 2.192 1.088; H -0.432 1.943 2.112; H 0.066 2.821 0.679"}}, {"species": "cyclo[C(CH2)CHCHCHCH]", "spin_in_ωB97M-V": "singlet", "in_PBE0-D3(BJ)": {"bond_lengths_Å": {"C–H": [1.08], "C–C": [1.34, 1.35, 1.47]}, "atoms_Å": "C 0.000 0.000 0.000; H 0.631 -0.708 0.524; H 0.177 0.136 -1.060; C -0.958 0.679 0.636; C -1.875 1.660 0.051; H -1.878 1.952 -0.988; C -2.681 2.106 1.033; H -3.470 2.838 0.933; C -2.323 1.437 2.288; H -2.811 1.609 3.237; C -1.302 0.590 2.058; H -0.804 -0.052 2.769"}}, {"species": "H2", "spin_in_ωB97M-V": "singlet", "in_PBE0-D3(BJ)": {"bond_lengths_Å": {"H–H": [0.74]}, "atoms_Å": "H 0.000 0.000 0.000; H -0.017 0.678 -0.309"}}], "relaxed_again_in_plane_waves": {"method": "From the same search, relaxed in rev-vdW-DF2 with the spin held, and with vibrations by finite differences. Its entropy is harmonic, at 1 bar, with softer modes raised to 50 cm⁻¹.", "species": [{"species": "MeCpH", "in_rev-vdW-DF2": {"spin": "singlet", "entropy_at_298_K_J_per_mol_K": 316, "wavenumbers_cm⁻¹_(imaginary_as_negative)": "141 222 317 352 511 607 660 804 814 864 873 915 932 971 1004 1011 1089 1096 1158 1225 1279 1346 1354 1368 1429 1437 1526 1607 2920 2925 2944 2961 3016 3098 3111 3134"}}]}, "notes_on_the_results": {"doubts": ["The total lacks MeCpH → cyclo[C(CH2)CHCHCHCH] + H2, which has no rate but may be faster."]}, "run_times": ["search over shapes, conformers and spins, with the learned potential OrbMol-v2, 5 runs (2 to 14 atoms): 13 to 40 s each on 4 vCPUs (AMD EPYC).", "rev-vdW-DF2 relaxations and vibrations in plane waves, in the DFT code (14 atoms): 773 s on 8 vCPUs (AMD EPYC).", "single points in four functionals in plane waves, in the DFT code, 7 runs (1 to 14 atoms): 44 to 262 s each on 8 vCPUs (AMD EPYC).", "PBE0-D3(BJ) relaxations and vibrations, in the DFT code, 6 runs (1 to 14 atoms): 3 to 70 s each on 4 vCPUs (AMD EPYC).", "single points in four functionals, with PBE0's charges and bond orders, in the DFT code, 6 runs (1 to 14 atoms): 4 to 61 s each on 4 vCPUs (AMD EPYC).", "survey of the ways to fall apart, with the learned potential OrbMol-v2 (14 atoms): 56 s on 4 vCPUs (AMD EPYC).", "CCSD(T) in a triple-zeta basis, and MP2 in a quadruple-zeta one, in the DFT code, 4 runs (12 to 14 atoms): 19 to 192 s each on 16 vCPUs (AMD EPYC).", "CCSD(T) in a triple-zeta basis, and MP2 in a quadruple-zeta one, in the DFT code, 2 runs (1 to 2 atoms): 2 to 3 s each on 4 vCPUs (AMD EPYC).", "search for a saddle point, with the learned potential OrbMol-v2 (14 atoms): 142 s on 4 vCPUs (Intel Xeon).", "PBE0-D3(BJ) saddle search and vibrations, in the DFT code (14 atoms): 196 s on 4 vCPUs (AMD EPYC).", "ωB97M-V saddle search, relaxations and vibrations, in the DFT code (14 atoms): 212 s on 8 vCPUs (AMD EPYC)."]}